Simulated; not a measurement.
{"formula": "CoC4O4·4H2O", "space_group": "C2/c", "property": "effective masses", "method": {"name": "r²SCAN+U+rVV10 without spin–orbit coupling or phonons, as the bare bands' conductivity masses, averaged over each edge's carriers at 300 K", "program": "The DFT code and BoltzTraP2 26.3.1"}, "notes": ["A carrier's mass is the harmonic mean over directions.", "The distance to the next band is the least at one k-point, among the states within 0.1 eV of the edge.", "The moments are held in their order, which a real crystal may have lost at 300 K. Another order, even of nearly the same energy, can halve or double a heavy mass.", "These masses can depend strongly on the U, and with the same U two codes differed by a quarter in one of our tests. Real carriers in such a crystal may hop as small polarons, which are left out.", "Coordinates of k are in the reciprocal axes of the conventional cell.", "The remaining notes are on the crystal's structure and ground state.", "In our tests on oxides, the gap in r²SCAN with a U missed measured ones by 0.5 eV on average, and was about as often too wide as too narrow.", "r²SCAN+U+rVV10 can choose the wrong magnetic order, or give one to a crystal that really has none."], "caution": "Some of these results are doubtful; see the notes after them.", "values": {"electron_mass_mₑ": 3.9, "electron_masses_by_direction_mₑ": {"along c": 1.5, "along b": 16, "normal to the bc plane": 36}, "electron_density_of_states_mass_mₑ": 5.4, "effective_density_of_conduction_states_at_300_K_per_cm3": 3.2e+20, "conduction_bottom_at": "zone-boundary point k = (0, 1, 0)", "distance_to_the_next_conduction_band_of_its_spin_eV": 0.08, "hole_mass_mₑ": 2.2, "hole_masses_by_direction_mₑ": {"at 4° from c": 1.4, "along b": 2.1, "at 4° from the normal to the bc plane": 5.2}, "hole_density_of_states_mass_mₑ": 2.8, "effective_density_of_valence_states_at_300_K_per_cm3": 1.2e+20, "valence_top_at": "zone-boundary point k = (0, 1, 0)", "distance_to_the_next_valence_band_of_its_spin_eV": 0.03}, "structure": {"cell": {"a": 8.705, "b": 13.461, "c": 6.577, "beta": 99.26}, "sites": [["Co", "4c", 0.25, 0.25, 0], ["H", "8f", 0.1012, 0.2498, 0.6089], ["H", "8f", 0.1374, 0.125, 0.2468], ["H", "8f", 0.1497, 0.0653, 0.0495], ["H", "8f", 0.2027, 0.1517, 0.6238], ["C", "8f", 0.0252, 0.425, 0.9968], ["C", "8f", 0.1168, 0.483, 0.5028], ["O", "8f", 0.0501, 0.3336, 0.9931], ["O", "8f", 0.1205, 0.1312, 0.0979], ["O", "8f", 0.1858, 0.2139, 0.6938], ["O", "8f", 0.2568, 0.4607, 0.5048]], "relaxed_in": "r²SCAN+U+rVV10 (U = 2.3 eV on Co)", "starting_structure": "a measured one from the Crystallography Open Database"}, "ground_state": {"method": "r²SCAN+U+rVV10", "program": "dft", "energy_above_hull_meV_per_atom": 148, "magnetic_order": "antiferromagnetic", "kind_of_order_is_decided_in_this_method": false}, "notes_on_the_results": {"notes": ["The remaining notes are on the crystal's structure and ground state.", "The magnetic order is undecided, since the lowest states are too close to rank with confidence.", "The gap depends on the order: in r²SCAN+U+rVV10 and on the same k-points, another state, with a net moment of 3.0 μB per formula unit, has a gap that is 0.09 eV narrower."], "on_the_method": {"known_error": "We have no test on magnets or on bands as narrow as its electrons', whose masses depend strongly on the functional and the U, and whose real carriers often hop as small polarons."}}, "run_times": {"this_property": ["r²SCAN+U+rVV10 single point with band energies, 5 runs (42 atoms, 120 k-points, spin-polarised): from 52 s (bands at 76 k-points) to 90 s (bands at 320 k-points) on 16 vCPUs (AMD EPYC), summing to 6.3 min.", "BoltzTraP2, band interpolation and Boltzmann transport (42 atoms, 10 bands, 596 irreducible k-points): 8 s on 4 vCPUs (Intel Xeon).", "Together these used 1.7 vCPU-hours."]}}